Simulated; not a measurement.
{"material": "amorphous SiO₂/largely crystalline HfO₂ with an oxide layer of 50% Be and 50% Ti", "family": "dipole layers between amorphous silica and largely crystalline hafnia", "design": {"dopant": "Ti", "codopant": "Be", "share": 50}, "added_cations_1e14_per_cm2": {"Be": 3.63, "Ti": 3.63}, "method": "Learned potentials made this structure. NEP89 quenched the two films, and PET-MAD relaxed them, and then, with every mass set to 25 u, melted the middle of the stack at 5000 K, held it at 3200 K for 4.5 ps, cooled it to 1400 K in 9 ps and then to 100 K, and relaxed it. r²SCAN at 500 eV (PAW, Γ point, dipole correction) then relaxed it for up to 12 steps, towards 0.12 eV/Å. Atoms tagged 0 stayed where the potentials put them, and those tagged 2 moved as one body. The undoped stacks' and crystalline oxides' values were calculated beforehand in the DFT code, with the same PAW files. A threshold shift is the vacuum step of a blank, which is the same stack with a layer of HfO₂, less this stack's.", "check_against_measurements": "This method missed its check: for six elements, differences between mean shifts were 0.32 V off, where 0.25 was allowed and predicting no change gives 0.44. That supports a large change's direction, and not its size. The other quantities are unchecked. No measured shift was compared for Be. Measured with Ti alone, in other stacks: about +0.25 V for 1 nm of its oxide (Maeng et al., Applied Physics Letters 96, 082905, 2010).", "limits": "There is no silicon channel, gate metal or fixed charge, and the layer was put at the interface by hand. The potentials have no explicit long-range electrostatics. PET-MAD's energies favour large dipoles more than r²SCAN's do, so it probably exaggerates differences between layers. The slab's free faces can set its gap. The melt's height is fixed by an assumed volume for each oxide, which the added thickness mostly repeats.", "note": "This is one small glass. Its step scatters from glass to glass by 0.6 to 1.2 V, depending on the layer, so only the mean of many is a prediction. A state's shares are as the DFT code divides it among the atoms, and another division would give other shares.", "zero_of_the_shifts": "The blank only adds HfO₂ to HfO₂, which should shift nothing, yet its vacuum step lies 0.26 ± 0.05 V from that of the stack with no layer, for an unknown cause. So the zero of these shifts is unsure by about that much, and those from the blank were mostly more negative than the measured ones.", "threshold_shift_of_all_cells_V": {"mean": 0.081, "standard_error": 0.068, "cells": 128, "mean_from_the_stack_with_no_layer": 0.345}, "r2SCAN": {"vacuum_step_hafnia_less_silica_eV": -1.346, "slab_gap_eV": 3.246, "highest_filled_state_shares": {"O": 0.91, "Si": 0.01, "Hf": 0.06, "Be": 0.01, "Ti": 0.01}, "lowest_empty_state_shares": {"O": 0.22, "Si": 0.0, "Hf": 0.06, "Be": 0.0, "Ti": 0.71}, "threshold_shift_V": -0.068, "largest_force_left_eV_per_angstrom": 0.084, "dopants": {"Be": {"effective_coordination_number": 2.66, "oxygen_bond_angstrom": 1.524, "share_of_its_oxygens_on_Si": 0.45, "share_of_its_oxygens_on_Hf": 0.55}, "Ti": {"effective_coordination_number": 4.48, "oxygen_bond_angstrom": 1.888, "share_of_its_oxygens_on_Si": 0.37, "share_of_its_oxygens_on_Hf": 0.74}}, "Si_O_Si_bridges": 41, "oxygens_on_one_Si": 14, "O_O_bonds": 0}, "structure_from_the_learned_potentials": {"cell_angstrom": [10.5, 10.5, 28.0], "elements": "O O O O O Si Si O Si Si Si O Si Si O O O Si O Si Si O O Si Si Si O O O O O Si O O O O O O O O Si O O O Si O O O O O O O O Si O O O Si Si O Si Si Si O Si O Si O O O O O Hf O O O Hf O Hf O O O O O O O Hf O O O Hf Hf O O O O Hf O O O O O O Hf Hf O Hf O Hf O O Hf O O Hf Hf O O Hf O Hf O Hf O Hf O Hf O O Hf O Hf O O Hf O O O O O O O Hf Hf Be O Be O O O Ti O O Be O Ti Ti O O Ti O O O Be", "tags": "10101100000011110010110100110001001100111010000101011100101101001011011021122222121211221221222121211111111222211122211221121112221212122121121111111111111111111111", "positions_angstrom": [[7.966, 8.024, 11.709], [6.463, 9.793, 5.12], [1.801, 3.839, 14.276], [7.145, 3.904, 5.5], [5.997, 4.851, 12.859], [9.296, 0.727, 8.855], [5.062, 9.721, 5.958], [4.737, 3.018, 6.044], [2.286, 0.317, 6.037], [1.471, 7.931, 7.306], [6.609, 5.971, 8.393], [3.157, 4.156, 7.774], [7.241, 0.729, 13.154], [0.402, 5.816, 10.766], [1.353, 8.255, 8.865], [4.295, 2.734, 13.081], [5.326, 6.929, 8.018], [5.747, 4.28, 6.235], [8.609, 4.427, 17.337], [3.699, 2.698, 7.233], [0.487, 8.775, 10.103], [4.918, 3.592, 10.722], [3.79, 0.089, 5.401], [1.833, 4.838, 15.6], [8.681, 3.822, 6.068], [6.807, 9.943, 8.387], [9.872, 9.918, 9.632], [1.43, 9.485, 11.183], [4.597, 8.189, 5.848], [6.177, 4.528, 7.786], [0.676, 4.201, 8.412], [4.054, 2.422, 9.978], [8.748, 3.639, 7.688], [8.982, 10.395, 5.18], [9.913, 7.305, 14.577], [6.797, 6.326, 9.965], [1.889, 9.407, 6.749], [8.011, 6.479, 7.672], [9.654, 2.156, 9.706], [7.671, 0.752, 8.831], [2.136, 4.309, 9.042], [4.516, 2.015, 8.452], [9.833, 7.375, 17.334], [9.978, 0.842, 7.397], [9.97, 1.032, 5.781], [5.452, 10.163, 7.497], [8.366, 7.775, 5.357], [2.52, 3.026, 9.949], [2.732, 6.909, 7.054], [0.749, 5.447, 12.309], [0.962, 0.732, 5.173], [5.701, 0.295, 12.859], [3.981, 1.069, 10.844], [2.027, 5.13, 13.265], [9.45, 2.54, 5.421], [2.49, 1.681, 6.911], [3.384, 5.083, 12.407], [7.912, 9.303, 5.698], [6.631, 7.769, 10.773], [6.57, 8.993, 9.669], [9.066, 6.73, 6.412], [4.733, 4.126, 12.29], [4.341, 6.862, 6.709], [4.889, 5.607, 5.804], [1.06, 10.356, 12.538], [9.337, 5.275, 5.73], [9.757, 3.71, 8.992], [0.259, 1.165, 12.104], [0.046, 7.358, 6.742], [1.842, 5.622, 9.964], [9.689, 4.782, 10.243], [7.828, 9.237, 7.332], [9.584, 9.395, 21.34], [7.63, 4.502, 15.011], [9.426, 5.78, 19.313], [0.197, 0.645, 21.061], [6.916, 7.644, 22.431], [5.765, 2.394, 22.871], [4.325, 2.393, 21.351], [2.956, 9.386, 22.813], [0.239, 0.528, 18.03], [0.512, 5.895, 22.876], [3.758, 8.422, 14.042], [5.765, 5.898, 22.871], [4.023, 2.268, 19.166], [6.968, 10.186, 18.065], [6.917, 4.145, 22.437], [2.955, 5.889, 22.825], [7.553, 6.881, 14.153], [0.198, 4.143, 21.064], [9.582, 2.395, 21.343], [7.142, 0.03, 15.931], [2.919, 0.643, 20.866], [5.445, 4.143, 21.055], [2.956, 2.385, 22.83], [1.489, 2.877, 18.546], [9.583, 5.895, 21.339], [9.359, 2.707, 19.215], [0.513, 2.392, 22.88], [4.18, 9.707, 19.256], [2.995, 4.552, 16.693], [2.482, 0.269, 13.248], [6.777, 5.992, 19.021], [2.156, 0.546, 18.732], [5.482, 6.129, 17.136], [0.162, 9.305, 13.418], [8.303, 7.392, 18.702], [5.446, 7.641, 21.045], [4.328, 5.891, 21.35], [2.922, 7.631, 20.865], [8.204, 2.398, 22.809], [2.619, 7.321, 18.82], [8.288, 1.82, 16.801], [7.344, 7.059, 16.86], [1.665, 7.64, 22.45], [1.663, 4.14, 22.456], [8.173, 4.145, 20.852], [5.986, 4.116, 17.338], [3.116, 4.042, 18.638], [8.172, 0.649, 20.851], [6.913, 0.645, 22.434], [5.389, 5.896, 15.282], [8.638, 0.796, 18.585], [8.204, 9.395, 22.801], [8.792, 6.07, 15.777], [6.776, 2.095, 19.05], [5.273, 0.781, 18.31], [2.92, 4.132, 20.872], [0.514, 9.392, 22.878], [4.33, 9.391, 21.343], [8.083, 1.267, 11.927], [1.665, 0.641, 22.452], [3.757, 7.512, 17.151], [0.201, 7.645, 21.056], [7.39, 4.036, 18.914], [5.765, 9.395, 22.864], [8.205, 5.898, 22.803], [1.568, 5.61, 18.777], [8.175, 7.642, 20.849], [9.24, 9.272, 19.176], [4.13, 5.83, 19.145], [5.443, 0.645, 21.049], [10.491, 4.29, 18.293], [3.538, 9.072, 15.857], [9.484, 1.57, 11.51], [10.388, 7.353, 10.677], [6.454, 5.468, 14.2], [2.047, 6.154, 14.589], [9.001, 9.819, 16.503], [3.265, 0.359, 17.136], [8.56, 8.151, 13.416], [7.798, 9.824, 13.939], [5.772, 1.601, 16.508], [4.584, 7.958, 12.946], [5.452, 9.51, 15.947], [10.499, 9.189, 17.287], [4.054, 1.027, 12.638], [0.357, 4.884, 16.321], [5.345, 7.796, 11.724], [7.1, 2.988, 16.037], [7.231, 1.676, 14.486], [1.579, 9.019, 18.641], [1.292, 8.918, 15.896], [0.525, 8.408, 14.624]]}, "structure_after_r2SCAN": {"cell_angstrom": [10.5, 10.5, 28.0], "elements": "O O O O O Si Si O Si Si Si O Si Si O O O Si O Si Si O O Si Si Si O O O O O Si O O O O O O O O Si O O O Si O O O O O O O O Si O O O Si Si O Si Si Si O Si O Si O O O O O Hf O O O Hf O Hf O O O O O O O Hf O O O Hf Hf O O O O Hf O O O O O O Hf Hf O Hf O Hf O O Hf O O Hf Hf O O Hf O Hf O Hf O Hf O Hf O O Hf O Hf O O Hf O O O O O O O Hf Hf Be O Be O O O Ti O O Be O Ti Ti O O Ti O O O Be", "tags": "10101100000011110010110100110001001100111010000101011100101101001011011021122222121211221221222121211111111222211122211221121112221212122121121111111111111111111111", "positions_angstrom": [[8.012, 7.999, 11.633], [6.463, 9.793, 5.12], [1.814, 3.703, 14.131], [7.145, 3.904, 5.5], [6.053, 4.817, 12.761], [9.286, 0.731, 8.849], [5.062, 9.721, 5.958], [4.737, 3.018, 6.044], [2.286, 0.317, 6.037], [1.471, 7.931, 7.306], [6.609, 5.971, 8.393], [3.157, 4.156, 7.774], [7.23, 0.614, 13.049], [0.415, 5.829, 10.738], [1.338, 8.26, 8.86], [4.388, 2.681, 13.058], [5.326, 6.929, 8.018], [5.747, 4.28, 6.235], [8.644, 4.266, 17.194], [3.699, 2.698, 7.233], [0.488, 8.798, 10.099], [4.972, 3.533, 10.677], [3.79, 0.089, 5.401], [1.872, 4.674, 15.472], [8.681, 3.822, 6.068], [6.807, 9.943, 8.387], [9.855, 9.919, 9.625], [1.44, 9.541, 11.147], [4.597, 8.189, 5.848], [6.177, 4.528, 7.786], [0.676, 4.201, 8.412], [4.048, 2.399, 9.974], [8.748, 3.639, 7.688], [8.982, 10.395, 5.18], [9.989, 7.224, 14.473], [6.811, 6.302, 9.957], [1.889, 9.407, 6.749], [8.011, 6.479, 7.672], [9.641, 2.166, 9.698], [7.662, 0.761, 8.811], [2.139, 4.318, 9.036], [4.516, 2.015, 8.452], [9.917, 7.243, 17.225], [9.978, 0.842, 7.397], [9.97, 1.032, 5.781], [5.452, 10.163, 7.497], [8.366, 7.775, 5.357], [2.529, 3.045, 9.955], [2.732, 6.909, 7.054], [0.778, 5.387, 12.252], [0.962, 0.732, 5.173], [5.683, 0.182, 12.798], [3.944, 1.053, 10.846], [2.068, 5.023, 13.168], [9.45, 2.54, 5.421], [2.49, 1.681, 6.911], [3.413, 4.978, 12.298], [7.912, 9.303, 5.698], [6.656, 7.748, 10.743], [6.574, 8.981, 9.654], [9.066, 6.73, 6.412], [4.79, 4.065, 12.235], [4.341, 6.862, 6.709], [4.889, 5.607, 5.804], [1.034, 10.387, 12.51], [9.337, 5.275, 5.73], [9.753, 3.717, 8.988], [0.21, 1.185, 12.092], [0.046, 7.358, 6.742], [1.846, 5.654, 9.918], [9.682, 4.822, 10.206], [7.828, 9.237, 7.332], [9.625, 9.278, 21.203], [7.659, 4.407, 14.894], [9.453, 5.633, 19.169], [0.238, 0.528, 20.924], [6.956, 7.528, 22.294], [5.805, 2.278, 22.733], [4.365, 2.276, 21.214], [2.997, 9.27, 22.676], [0.279, 0.416, 17.904], [0.553, 5.779, 22.739], [3.782, 8.503, 13.971], [5.805, 5.782, 22.733], [4.067, 2.138, 19.036], [7.042, 10.103, 17.954], [6.957, 4.029, 22.299], [2.996, 5.773, 22.687], [7.64, 6.772, 14.046], [0.238, 4.027, 20.927], [9.622, 2.279, 21.206], [7.214, -0.065, 15.816], [2.96, 0.527, 20.728], [5.485, 4.026, 20.917], [2.996, 2.269, 22.692], [1.543, 2.739, 18.437], [9.624, 5.779, 21.202], [9.402, 2.593, 19.09], [0.553, 2.276, 22.743], [4.234, 9.605, 19.109], [3.03, 4.351, 16.55], [2.431, 0.316, 13.244], [6.821, 5.909, 18.893], [2.2, 0.474, 18.617], [5.54, 6.056, 17.022], [0.152, 9.294, 13.36], [8.371, 7.282, 18.565], [5.486, 7.525, 20.908], [4.368, 5.774, 21.213], [2.963, 7.514, 20.728], [8.244, 2.282, 22.671], [2.637, 7.188, 18.685], [8.348, 1.667, 16.666], [7.433, 6.936, 16.732], [1.705, 7.524, 22.313], [1.703, 4.023, 22.319], [8.213, 4.028, 20.714], [6.015, 4.039, 17.216], [3.178, 3.912, 18.501], [8.213, 0.532, 20.714], [6.954, 0.529, 22.297], [5.447, 5.858, 15.169], [8.695, 0.695, 18.463], [8.244, 9.279, 22.664], [8.865, 5.95, 15.648], [6.809, 2.007, 18.905], [5.319, 0.661, 18.147], [2.96, 4.016, 20.735], [0.554, 9.276, 22.74], [4.37, 9.275, 21.205], [8.049, 1.128, 11.796], [1.705, 0.524, 22.315], [3.778, 7.39, 17.031], [0.241, 7.529, 20.919], [7.424, 3.947, 18.79], [5.805, 9.278, 22.727], [8.245, 5.782, 22.666], [1.611, 5.463, 18.626], [8.215, 7.526, 20.712], [9.306, 9.152, 19.044], [4.159, 5.711, 19.008], [5.483, 0.528, 20.912], [10.536, 4.146, 18.166], [3.563, 9.024, 15.823], [9.443, 1.547, 11.461], [10.425, 7.377, 10.714], [6.513, 5.409, 14.103], [2.13, 6.011, 14.509], [9.052, 9.662, 16.364], [3.286, 0.318, 17.007], [8.624, 8.069, 13.332], [7.786, 9.714, 13.841], [5.842, 1.535, 16.368], [4.628, 8.025, 12.901], [5.479, 9.464, 15.983], [10.554, 9.082, 17.184], [4.048, 0.98, 12.639], [0.397, 4.733, 16.188], [5.378, 7.752, 11.695], [7.166, 2.897, 15.938], [7.295, 1.58, 14.358], [1.65, 8.918, 18.514], [1.338, 8.834, 15.79], [0.549, 8.37, 14.529]]}, "run_times": ["melt and quench of 2 cells with the learned potential PET-MAD, 64 runs (164 atoms): 2,217 to 6,527 s each on 4 vCPUs (AMD EPYC, Intel Xeon).", "r²SCAN relaxation, 128 runs (164 atoms): 104 to 839 s each on 16 vCPUs (AMD EPYC, Intel Xeon).", "HSE06 single point, 4 runs (164 atoms): 380 to 562 s each on 16 vCPUs (AMD EPYC)."]}